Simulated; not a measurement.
{"title": "On LiF(100), CH₃COOH hands one CH₃COO to one Li atom, and leaves with one of the surface's halogen atoms", "sort": "barrier of a ligand exchange", "process": "A model of a step in thermal atomic layer etching. Materials and reagents are varied systematically, so this pair needn't be a known or workable etch.", "equation": "F* + CH₃COOH → CH₃COO* + HF", "notation": "A star marks what is bound to the surface. Each gas is the one written molecule, though some would condense or form dimers, as those of Al and Ga do strongly.", "surface": "LiF(100). The reacting atom is one of the top Li atoms, chosen for its low coordination. It starts with 5 F as neighbours, of which no F is terminal. Only paths that hand the ligand to that atom were searched.", "series": [{"series": "On fluorides and fluorinated surfaces, CH₃COOH hands one CH₃COO to a metal atom, and leaves with one of the surface's halogen atoms", "what_changes": "the surface", "here": "LiF(100)"}, {"series": "On LiF(100), HL hands one L to one Li atom, and leaves with one of the surface's halogen atoms", "what_changes": "the ligand L", "here": "CH₃COO"}], "method": {"slab": "The slab was cut from the crystal, at r²SCAN+rVV10's lattice, as a stoichiometric and nonpolar one whose ending the learned potential PET-MAD chose. Both its sides were relaxed in r²SCAN+rVV10 before its lowest atoms were held. For this record DFT relaxed all but the 60 held atoms of the slab's 150 (Li₇₅F₇₅), in a periodic cell of 11.58 by 11.58 Å at 118° (1.18 nm²) that is 25 Å high.", "dft": "Plane-wave PAW DFT, with a cutoff of 570 eV (around which the plane waves fade out), the Γ point alone, Gaussian smearing of 0.02 eV and a dipole correction. Each gas is one molecule in a box, at the same cutoff. Structures were converged on r²SCAN+rVV10's own forces, to 0.03 eV/Å unless a doubt says otherwise, by our optimiser, in which a learned potential only chooses the next point. Each energy is then a single point with a search for lower electronic states, magnetic ones included. The values in HSE06-D3(BJ), rev-vdW-DF2, RPBE and ωB97M-V are such single points on r²SCAN+rVV10's structures, and not those methods' own minima or saddles. RPBE has no dispersion term, so can put a state that dispersion binds, as it does a large adsorbed molecule, far too high.", "search": "Paths were searched with the potential PET-MAD (PET-MAD-S 1.6, learned from r²SCAN without spin), with D3(BJ) added. From 32 choices of reacting atoms it relaxed 160 poses with the bonds half made, tried to climb from 32 of them to saddles, and drove the bonds from 20 other starts, and found 9 paths, repeats included. The choices were of these sorts: H goes to a bridging F of the same Li atom; H goes to a bridging F that isn't bonded to that Li atom. 2 of the lowest paths were then tried in DFT. The record gives one that runs downhill from the gas if there is one, and otherwise the lowest, preferring those without side reactions. A lower path, or another reaction altogether, may exist. Any barrier between the gas and the path's start wasn't searched for in DFT. Where a path's products lie above its saddle, it was ranked mostly by their energy in the potential.", "zero_point_terms": "They are harmonic, from the vibrations of 20 atoms at and around the reacting bonds, with all the others held.", "warnings": "The optimiser's points go through the program's interface for dynamics, which can warn of a trajectory's energy whenever the search jumps to an unrelated structure. A real change of electronic state at a given structure shows against its single point, and is then listed as a doubt."}, "known_errors": ["This sort missed our check against the temperatures at which chlorosilanes begin to exchange Cl for F on fluoride powders, which tests only an order. Over 14 cases, the path's highest point over the free reagent in r²SCAN+rVV10 put 16 of 22 like pairs (73%) in the measured order, where the mark was 75% and chance gives 50%. No other reagent or sort of surface was tested. Si(CH₃)₄, which doesn't react, lay above SiCl₄ on 5 of the 5 fluorides that have both values, where the mark was 5 of 6. No single step's measured barrier was found.", "A search with twice the effort and another seed led DFT to a highest saddle or a product over 0.1 eV lower in 8 of 28 repeated cases (by up to 1.19 eV), and to another sort of outcome in 3. On bare oxides alone, it found a lower one in 4 of 7. A finer k-mesh changed 14 cases' energies by 0.003 eV on average (0.4% of their mean size), and by at most 0.01.", "Molecules and crystals passed our check of the changes between like cases, against measured or tabulated enthalpies, which include the vibrations that these energies lack. r²SCAN+rVV10's mean errors, with their shares of the enthalpies' mean size, were 0.17 eV (5%) for 19 sublimations of halides, 0.10 eV (9%) for 13 gaseous dimers and adducts, 0.31 eV (33%) for 9 gas reactions that each exchange two to four F for Cl (half of it from InF₃ alone) and 0.33 eV (35%) for 4 reactions that form gaseous acetylacetonates. In the first two groups its values mostly lie above the enthalpies. On r²SCAN+rVV10's structures the four shares were 4, 8, 50 and 52% in HSE06-D3(BJ); 11, 10, 39 and 46% in rev-vdW-DF2; 43, 42, 41 and 53% in RPBE; 4, 5, 35 and 24% in ωB97M-V.", "Energies are electronic ones, extrapolated to no smearing, with no zero-point, thermal or entropy terms and no spin–orbit coupling. They hold for this slab and coverage, and the slab's size wasn't varied for this case.", "No deeper bound state was searched for in this case."], "doubts": ["Some of these results are doubtful; see the notes after them."], "reacting_bonds": {"site_and_mechanism": "H goes to a bridging F that isn't bonded to that Li atom", "bonds_to_form": ["O155–Li52", "H151–F127"], "bonds_to_break": ["H151–O152"]}, "outcome": "No saddle was found, and the barrier is unknown. The atoms were dragged into the product's bonding, and fell out of it when they were let go. The path ends -0.38 eV from the products apart, with a force of 1.7 eV/Å, so it may rise well above them.", "values": [{"quantity": "barrier", "definition": "No saddle was found, in r²SCAN+rVV10. The other methods didn't test that.", "eV": null}, {"quantity": "adsorption energy", "definition": "The energy of the path's start less that of the reactants apart. It's negative where the gas binds, before it reacts. Only places near the reacting sites were searched.", "eV": {"r²SCAN+rVV10": -0.67, "HSE06-D3(BJ)": -0.69, "rev-vdW-DF2": -0.56, "RPBE": -0.16, "ωB97M-V": -0.6}, "agreement": "The slab's 4 methods with dispersion agree on the sign, and span 0.13 eV, or 19% of r²SCAN+rVV10's value. RPBE, without dispersion, has the same sign as r²SCAN+rVV10.", "zero_point_term_to_add_eV": {"r²SCAN+rVV10": 0.04}}, {"quantity": "reaction energy", "definition": "The energy of the products apart less that of the reactants apart. It's negative where the step releases energy. The surface after was relaxed from this path's end, and may not be in its lowest form.", "eV": {"r²SCAN+rVV10": 0.58, "HSE06-D3(BJ)": 0.44, "rev-vdW-DF2": 0.62, "RPBE": 0.95, "ωB97M-V": 0.55}, "agreement": "The slab's 4 methods with dispersion agree on the sign, and span 0.18 eV, or 31% of r²SCAN+rVV10's value. RPBE, without dispersion, has the same sign as r²SCAN+rVV10.", "zero_point_term_to_add_eV": {"r²SCAN+rVV10": -0.07}}], "notes": ["Once the gas had left, the ligand moved to another atom, from Li52 to Li47, Li49, Li58, Li59 and Li61."], "states": {"about": "All of these are r²SCAN+rVV10's, unless a key names another method. An atom's number is its place in the cell, and a bonded neighbour is any atom within about 1.3 times the sum of the covalent radii, which at a saddle can be a mere contact. Energies count from the surface before the step, with any arriving gas far away. Stiff vibrations are the harmonic ones above 1300 cm⁻¹, of the atoms around the reacting bonds alone. A slab's gap and edges are those of the whole thin slab at its k-points, surface states and underside included, so they aren't the material's own. Where a molecule has no bound empty level, its LUMO is a state of its box. The dipole is the whole cell's, and is positive where its positive end is on top.", "in_order": [{"state": "the surface before the step", "is": "a minimum", "bonded_neighbours_Å": {"Li52": "F110 1.95, F129 1.99, F124 1.99, F122 1.99, F123 1.99", "F127": "Li58 1.98, Li49 1.99, Li61 1.99, Li47 1.99, Li59 2.00"}, "bader_charges_e": {"Li52": 0.92, "F127": -0.91}, "gap_eV": {"r²SCAN+rVV10": 7.77, "HSE06-D3(BJ)": 8.75}, "band_edges_from_the_vacuum_eV": {"r²SCAN+rVV10": {"highest_filled": -8.18, "lowest_empty": -0.41}, "HSE06-D3(BJ)": {"highest_filled": -9.27, "lowest_empty": -0.53}}, "dipole_e_Å": -0.02}, {"state": "the arriving gas", "is": "a molecule of C₂H₄O₂", "lengths_Å": {"H151–O152": 0.97}, "bonded_neighbours_Å": {"H151": "O152 0.97", "O152": "H151 0.97, C153 1.36", "O155": "C153 1.20"}, "bader_charges_e": {"H151": 0.59, "O152": -1.15, "O155": -1.23}, "homo_lumo_gap_eV": {"r²SCAN+rVV10": 6.05, "HSE06-D3(BJ)": 7.23}}, {"state": "the path's start", "is": "a minimum", "energy_eV": -0.67, "lengths_Å": {"O155–Li52": 3.55, "H151–F127": 1.57, "H151–O152": 1.0}, "bonded_neighbours_Å": {"Li52": "F110 1.96, F122 1.98, F124 1.99, F123 1.99, F129 1.99", "F127": "Li49 2.01, Li61 2.03, Li47 2.07, Li59 2.11, Li58 2.14", "H151": "O152 1.00", "O152": "H151 1.00, C153 1.33", "O155": "C153 1.22, Li58 2.04"}, "bader_charges_e": {"Li52": 0.92, "F127": -0.89, "H151": 0.65, "O152": -1.22, "O155": -1.27, "sum over the atoms from the gas": -0.04}, "gap_eV": {"r²SCAN+rVV10": 6.16, "HSE06-D3(BJ)": 7.26}, "dipole_e_Å": 0.19, "other_bonds_since_the_reactants": "Li58–O155 formed"}, {"state": "the path's end", "is": "no minimum, but the point to which the atoms were dragged", "energy_eV": 0.2, "lengths_Å": {"O155–Li52": 2.07, "H151–F127": 1.09, "H151–O152": 1.35}, "other_bonds_since_the_reactants": "Li58–O155 formed, and Li52–F110 and Li59–F127 parted"}, {"state": "the surface after the step", "is": "a minimum", "lengths_Å": {"O155–Li52": 3.9}, "stiff_vibrations_per_cm": [1327, 1387, 1466, 1478, 1678, 3033, 3086, 3149], "bonded_neighbours_Å": {"Li52": "F110 1.96, F124 1.98, F129 1.98, F123 1.98, F122 2.00", "O152": "C153 1.31, Li49 2.01, Li61 2.13, Li47 2.13, Li58 2.23, Li59 2.45", "O155": "C153 1.23, Li58 2.02"}, "bader_charges_e": {"Li52": 0.92, "O152": -1.39, "O155": -1.27}, "gap_eV": {"r²SCAN+rVV10": 5.88, "HSE06-D3(BJ)": 6.72}, "band_edges_from_the_vacuum_eV": {"r²SCAN+rVV10": {"highest_filled": -6.54, "lowest_empty": -0.66}, "HSE06-D3(BJ)": {"highest_filled": -7.49, "lowest_empty": -0.76}}, "dipole_e_Å": -0.18, "other_bonds_since_the_reactants": "Li47–O152, Li49–O152, Li58–O152, Li58–C153, Li58–O155, Li59–O152 and Li61–O152 formed"}, {"state": "the leaving gas", "is": "a molecule of HF", "lengths_Å": {"H151–F127": 0.92}, "stiff_vibrations_per_cm": [4093], "bonded_neighbours_Å": {"F127": "H151 0.92", "H151": "F127 0.92"}, "bader_charges_e": {"F127": -0.72, "H151": 0.72}, "homo_lumo_gap_eV": {"r²SCAN+rVV10": 9.74, "HSE06-D3(BJ)": 10.74}}]}, "structures": {"about": "Positions in Å of the reacting groups and the atoms that hold them, with the vacuum along +z. The minima and saddles are r²SCAN+rVV10's. The slab is periodic in its plane, so two bonded atoms may be printed a cell apart.", "the path's start": "Li47 4.47 11.30 13.90; Li49 1.65 10.59 13.90; Li52 5.80 5.79 13.94; Li58 5.19 8.44 14.17; Li59 3.43 9.53 11.99; Li61 2.37 7.80 13.92; F110 5.79 5.79 11.98; F122 6.85 7.47 13.95; F123 4.77 4.08 13.99; F124 7.50 4.76 13.98; F127 3.36 9.56 14.09; F129 4.07 6.79 13.98; H151 3.53 9.81 15.63; O152 3.72 10.01 16.59; C153 4.75 9.25 16.96; C154 5.15 9.46 18.39; O155 5.30 8.47 16.21; H156 4.28 9.37 19.04; H157 5.53 10.47 18.51; H158 5.92 8.74 18.67", "the surface after the step": "Li47 4.48 11.32 13.91; Li49 1.64 10.60 13.94; Li52 5.79 5.78 13.94; Li58 5.22 8.44 14.18; Li59 3.43 9.53 11.94; Li61 2.35 7.76 13.92; F110 5.79 5.79 11.97; F122 6.85 7.48 13.98; F123 4.77 4.08 13.98; F124 7.49 4.77 13.98; F129 4.07 6.77 13.96; O152 3.32 9.59 14.39; C153 3.60 9.44 15.67; C154 2.63 10.08 16.63; O155 4.59 8.83 16.05; H156 1.62 9.70 16.44; H157 2.61 11.16 16.47; H158 2.91 9.87 17.66"}, "notes_on_the_results": {"doubts": ["Another proposed path, which might be lower, came to nothing in DFT. It reacted in another way first."]}, "run_times": ["search for a molecule's low forms with the learned potential OrbMol-v2, 2 runs (2 to 8 atoms): 14 to 16 s each on 8 vCPUs (AMD EPYC, Intel Xeon).", "search for the step's paths with the learned potential PET-MAD and D3(BJ) (158 atoms): 7,089 s on 16 vCPUs (AMD EPYC).", "r²SCAN+rVV10 relaxation, with the learned potential PET-MAD choosing the steps, 8 runs (150 to 158 atoms): 24 to 217 s each on 16 vCPUs (AMD EPYC, Intel Xeon).", "r²SCAN+rVV10 single point, with a search for lower electronic states, 10 runs (150 to 158 atoms): 33 to 130 s each on 16 vCPUs (AMD EPYC, AMD EPYC 9755).", "r²SCAN+rVV10 relaxation of a molecule in the DFT code, with the learned potential PET-MAD choosing the steps, 3 runs (2 to 8 atoms): 11 to 82 s each on 8 vCPUs (AMD EPYC, AMD EPYC 9755, Intel Xeon).", "r²SCAN+rVV10 single point of a molecule in the DFT code, with a search for lower electronic states, 5 runs (2 to 8 atoms): 14 to 43 s each on 8 vCPUs (AMD EPYC, AMD EPYC 9755).", "r²SCAN+rVV10 search for saddles and their ends in the DFT code, with the learned potential PET-MAD choosing the steps (158 atoms): 1,790 s on 16 vCPUs (AMD EPYC).", "rev-vdW-DF2 single point of a molecule in the DFT code, with a search for lower electronic states, 4 runs (2 to 8 atoms): 14 to 28 s each on 8 vCPUs (AMD EPYC, AMD EPYC 9755).", "RPBE single point of a molecule in the DFT code, with a search for lower electronic states, 4 runs (2 to 8 atoms): 8 to 12 s each on 8 vCPUs (AMD EPYC, AMD EPYC 9755).", "HSE06-D3(BJ) single point of a molecule in the DFT code, with a search for lower electronic states, 4 runs (2 to 8 atoms): 13 to 28 s each on 8 vCPUs (AMD EPYC, AMD EPYC 9755).", "ωB97M-V single point of a molecule in the DFT code, with a search for lower electronic states, 4 runs (2 to 8 atoms): 36 to 117 s each on 8 vCPUs (AMD EPYC, AMD EPYC 9755).", "rev-vdW-DF2 single point, with a search for lower electronic states, 3 runs (150 to 156 atoms): 28 to 61 s each on 16 vCPUs (AMD EPYC, Intel Xeon).", "RPBE single point, with a search for lower electronic states, 3 runs (150 to 156 atoms): 17 to 50 s each on 16 vCPUs (AMD EPYC, Intel Xeon).", "HSE06-D3(BJ) single point, with a search for lower electronic states, 2 runs (150 to 156 atoms): 14 to 15 s each on one H100.", "ωB97M-V single point, with a search for lower electronic states, 2 runs (150 to 156 atoms): 19 to 25 s each on one H100.", "rev-vdW-DF2 single points on 2 structures in the DFT code, with a search for lower electronic states (158 atoms): 99 s on 16 vCPUs (AMD EPYC).", "RPBE single points on 2 structures in the DFT code, with a search for lower electronic states (158 atoms): 47 s on 16 vCPUs (AMD EPYC).", "HSE06-D3(BJ) single points on 2 structures in the DFT code, with a search for lower electronic states (158 atoms): 31 s on one H100.", "ωB97M-V single points on 2 structures in the DFT code, with a search for lower electronic states (158 atoms): 43 s on one H100.", "r²SCAN+rVV10 force constants by finite differences in the DFT code, 3 runs (150 to 158 atoms): 637 to 1,050 s each on 16 vCPUs (AMD EPYC, Intel Xeon).", "r²SCAN+rVV10 force constants by finite differences in the DFT code, 2 runs (2 to 8 atoms): 41 to 201 s each on 8 vCPUs (AMD EPYC, AMD EPYC 9755).", "HSE06-D3(BJ) single point, with a search for lower electronic states (150 atoms): 21 s on one H200.", "ωB97M-V single point, with a search for lower electronic states (150 atoms): 25 s on one H200.", "search for low forms with the learned potential PET-MAD and D3(BJ) (156 atoms): 1,708 s on 16 vCPUs (AMD EPYC).", "r²SCAN+rVV10 relaxation of a molecule in the DFT code, with the learned potential OrbMol-v2 choosing the steps, 2 runs (2 to 8 atoms): 12 to 18 s each on 16 vCPUs (AMD EPYC)."]}